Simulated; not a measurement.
{"conductor": "Pt2Si (space group I4/mmm)", "space_group": "I4/mmm (139)", "shape": "a free-standing (001) film with both faces ending in Si", "atoms_in_the_bare_cut's_repeat": "Pt20Si11", "nominal_thickness_nm_at_r²SCAN's_lattice": 3.08, "series": ["The (001) films of Pt2Si (space group I4/mmm) with both faces ending in Si", "Conductors' bare films of about 3 nm in thickness"], "about": "The ballistic conductance counts the channels that are open along the current, with the atoms at rest. It's the most that this perfect periodic structure could pass, with ideal contacts, and isn't a resistivity: a real line conducts far less once it's longer than a mean free path, and roughness can scatter its surface's states most.", "method": "Plane-wave PAW DFT in VASP, in r²SCAN, PBEsol, RPBE and PBEsol+SOC, at 450 eV, with the datasets Si and Pt, about 15 Å of vacuum and no dipole correction. The structure is r²SCAN's, and in PBEsol and RPBE it's scaled evenly to that method's own bulk volume, without being relaxed again. PBEsol+SOC adds spin–orbit coupling to PBEsol's converged potential, without further self-consistency. The self-consistent run, which gives the work function, has a Gaussian smearing of 0.06 eV, and k-points that span 60 Å or more. In its fixed potential we took the bands and their slopes at 78 k-points in r²SCAN. Our own script then continued each level linearly across its cell of that mesh, found the chemical potential at 300 K, and averaged the number of open channels over the electrons' energies. The bulk's values are calculated likewise, along the same direction. The nominal thickness is that of a layer that holds the conductor's atoms at the bulk's mean volume for an atom. The excess energy is at 0 K, over as much of the bulk crystal as its atoms make, with the rest as diamond Si. That is a lower bound, as the conductor may form a richer compound before it can stand beside that element. 1 fΩ m² is 10⁻¹⁵ Ω m², and one quantum is 77.5 µS.", "structure_found_by": "It's a flat cut through the crystal. It keeps r²SCAN's bulk lattice along its plane, in the shortest repeat. PBEsol relaxed all its atoms, both as cut and from a shaken start with no symmetry. The shaken one ended no lower, to within 9 meV, so r²SCAN then relaxed the other. Longer repeats and other packings weren't searched, so it needn't be the lowest form, and a real film might reconstruct or break up. r²SCAN's relaxation has 0.1 eV of smearing, and k-points that span 40 Å or more. With those it also tried a start with parallel moments and one with mixed signs. No moment of 0.1 μB stayed that lowers the cell by 3 meV, so the final runs start with no spin. r²SCAN was also searched again with its final run's settings, from parallel and mixed moments, and the lowest settled state is taken if it's over 3 meV lower, in that method alone and with no further relaxation.", "tests": "Our sums gave free electrons' exact conductance within 1% in one, two and three dimensions, but they can miscount at a node or a small gap, usually upwards, unless the mesh there is very fine. Several metals' bulk conductances are within about 1% of those that a second code, our DFT code, gave by another method, and CoSi's and CuAl2's within 3%. A finer mesh moved most tested bulks' by at most about 1%. In seven films, of Cu, Ru, Mo, NiAl, MoP, CoSi and NbAs, a cutoff of 600 eV, 5 Å more vacuum, denser k-points or a finer mesh for the bands moved r²SCAN's conductance by at most 1.1%, its excess energy by 0.4% and its work function by 0.03 eV (0.7%). ", "lab_check": "The conductance hasn't been checked against measurements. The work functions missed our check, on 24 clean faces of ten elements, in films of 1.5 nm or more, against Derry, Kern and Worth's recommended values (as arXiv:1902.07811 quotes them). On average r²SCAN's were 0.28 eV (5.9%) off, PBEsol's 0.20 eV (4.2%) and RPBE's 0.41 eV (8.7%), mostly too low, where our mark was 5%. Their changes between faces were 38 to 43% off, against a mark of 35%, though about 89% had the right sign.", "results": {"r²SCAN": {"ballistic_conductance_along": {"[010]": {"in_quanta_of_2e2_over_h_per_nm_of_width": 14.7, "per_area_of_the_cross_section_per_fOhm_m2": 0.369, "the_bulk's_per_fOhm_m2": 0.497, "over_the_bulk's": 0.743, "quanta_with_the_chemical_potential_shifted_by_eV": {"-0.2": 16.0, "-0.1": 15.0, "+0.1": 14.8, "+0.2": 14.3}, "conductivity_over_the_bulk's_if_all_states_had_one_lifetime": 0.532}, "[110]": {"in_quanta_of_2e2_over_h_per_nm_of_width": 14.7, "per_area_of_the_cross_section_per_fOhm_m2": 0.369, "the_bulk's_per_fOhm_m2": 0.539, "over_the_bulk's": 0.685, "quanta_with_the_chemical_potential_shifted_by_eV": {"-0.2": 16.4, "-0.1": 15.0, "+0.1": 14.9, "+0.2": 14.3}, "conductivity_over_the_bulk's_if_all_states_had_one_lifetime": 0.532}}, "density_of_states_at_the_chemical_potential_per_eV_and_atom_of_the_conductor": 0.215, "the_bulk's_density_of_states": 0.236, "work_function_eV": 4.94, "excess_energy_eV_per_atom": 0.068, "excess_energy_per_nominal_surface_J_m2": 1.08}, "PBEsol": {"lengths_scaled_by": 0.9962, "ballistic_conductance_along": {"[010]": {"in_quanta_of_2e2_over_h_per_nm_of_width": 14.7, "per_area_of_the_cross_section_per_fOhm_m2": 0.371, "the_bulk's_per_fOhm_m2": 0.5, "over_the_bulk's": 0.742, "quanta_with_the_chemical_potential_shifted_by_eV": {"-0.2": 16.1, "-0.1": 15.3, "+0.1": 14.6, "+0.2": 14.2}, "conductivity_over_the_bulk's_if_all_states_had_one_lifetime": 0.521}, "[110]": {"in_quanta_of_2e2_over_h_per_nm_of_width": 14.7, "per_area_of_the_cross_section_per_fOhm_m2": 0.372, "the_bulk's_per_fOhm_m2": 0.541, "over_the_bulk's": 0.687, "quanta_with_the_chemical_potential_shifted_by_eV": {"-0.2": 16.5, "-0.1": 15.3, "+0.1": 14.6, "+0.2": 14.1}, "conductivity_over_the_bulk's_if_all_states_had_one_lifetime": 0.521}}, "density_of_states_at_the_chemical_potential_per_eV_and_atom_of_the_conductor": 0.229, "the_bulk's_density_of_states": 0.248, "work_function_eV": 4.83, "excess_energy_eV_per_atom": 0.069, "excess_energy_per_nominal_surface_J_m2": 1.11}, "RPBE": {"lengths_scaled_by": 1.0118, "ballistic_conductance_along": {"[010]": {"in_quanta_of_2e2_over_h_per_nm_of_width": 14.8, "per_area_of_the_cross_section_per_fOhm_m2": 0.368, "the_bulk's_per_fOhm_m2": 0.489, "over_the_bulk's": 0.752, "quanta_with_the_chemical_potential_shifted_by_eV": {"-0.2": 15.7, "-0.1": 14.9, "+0.1": 14.5, "+0.2": 14.4}, "conductivity_over_the_bulk's_if_all_states_had_one_lifetime": 0.516}, "[110]": {"in_quanta_of_2e2_over_h_per_nm_of_width": 14.7, "per_area_of_the_cross_section_per_fOhm_m2": 0.364, "the_bulk's_per_fOhm_m2": 0.533, "over_the_bulk's": 0.684, "quanta_with_the_chemical_potential_shifted_by_eV": {"-0.2": 16.1, "-0.1": 14.8, "+0.1": 14.5, "+0.2": 14.4}, "conductivity_over_the_bulk's_if_all_states_had_one_lifetime": 0.516}}, "density_of_states_at_the_chemical_potential_per_eV_and_atom_of_the_conductor": 0.253, "the_bulk's_density_of_states": 0.258, "work_function_eV": 4.76, "excess_energy_eV_per_atom": 0.051, "excess_energy_per_nominal_surface_J_m2": 0.79}, "PBEsol+SOC": {"lengths_scaled_by": 0.9962, "ballistic_conductance_along": {"[010]": {"in_quanta_of_2e2_over_h_per_nm_of_width": 13.4, "per_area_of_the_cross_section_per_fOhm_m2": 0.337, "the_bulk's_per_fOhm_m2": 0.48, "over_the_bulk's": 0.702, "quanta_with_the_chemical_potential_shifted_by_eV": {"-0.2": 14.8, "-0.1": 15.4, "+0.1": 13.7, "+0.2": 14.3}, "conductivity_over_the_bulk's_if_all_states_had_one_lifetime": 0.477}, "[110]": {"in_quanta_of_2e2_over_h_per_nm_of_width": 13.5, "per_area_of_the_cross_section_per_fOhm_m2": 0.341, "the_bulk's_per_fOhm_m2": 0.515, "over_the_bulk's": 0.662, "quanta_with_the_chemical_potential_shifted_by_eV": {"-0.2": 15.4, "-0.1": 15.9, "+0.1": 13.7, "+0.2": 14.3}, "conductivity_over_the_bulk's_if_all_states_had_one_lifetime": 0.477}}, "density_of_states_at_the_chemical_potential_per_eV_and_atom_of_the_conductor": 0.233, "the_bulk's_density_of_states": 0.263}}, "agreement_on_the_conductance_per_area": {"[010]": {"range_across_methods_as_percent_of_their_mean": 9, "it_is": "below the bulk's in every method"}, "[110]": {"range_across_methods_as_percent_of_their_mean": 9, "it_is": "below the bulk's in every method"}}, "inside_the_film": {"about": "In r²SCAN. The shares of the conductance along [010] weigh each state by its projections on the atoms' spheres, which favour d orbitals.", "layers": 21, "spacings_of_the_top_layers_in_the_bulk_and_here_A": [[1.49, 1.399], [1.49, 1.514], [1.49, 1.51]], "percent_of_the_conductance_by_layer_from_the_top": [["Si", 2.5], ["Pt2", 8.0], ["Si", 0.7], ["Pt2", 8.8], ["Si", 1.0], ["Pt2", 8.4], ["Si", 0.9], ["Pt2", 9.3], ["Si", 1.0], ["Pt2", 9.0], ["Si", 0.9], ["Pt2", 9.0], ["Si", 1.0], ["Pt2", 9.3], ["Si", 0.9], ["Pt2", 8.4], ["Si", 1.0], ["Pt2", 8.8], ["Si", 0.7], ["Pt2", 8.0], ["Si", 2.5]], "surface_states": {"about": "States with over three quarters of their weight within 5 Å of the outermost atoms. We haven't tested which of them are topological.", "percent_of_the_conductance": 0, "percent_of_the_atoms_that_lie_there": 39}}, "structure_in_r²SCAN": {"repeat_A": [[3.9467, 0.0, 0.0], [0.0, 3.9467, 0.0]], "currents'_directions": {"[010]": [1.0, 0.0, 0.0], "[110]": [0.707, -0.707, 0.0]}, "atoms_A": [["Si", 0.0, 0.0, 7.549], ["Pt", 0.0, 1.973, 8.948], ["Pt", 1.973, 0.0, 8.948], ["Si", 1.973, 1.973, 10.463], ["Pt", 1.973, 0.0, 11.973], ["Pt", 0.0, 1.973, 11.973], ["Si", 0.0, 0.0, 13.462], ["Pt", 0.0, 1.973, 14.961], ["Pt", 1.973, 0.0, 14.961], ["Si", 1.973, 1.973, 16.446], ["Pt", 1.973, 0.0, 17.937], ["Pt", 0.0, 1.973, 17.937], ["Si", 0.0, 0.0, 19.423], ["Pt", 0.0, 1.973, 20.911], ["Pt", 1.973, 0.0, 20.911], ["Si", 1.973, 1.973, 22.4], ["Pt", 1.973, 0.0, 23.889], ["Pt", 0.0, 1.973, 23.889], ["Si", 0.0, 0.0, 25.377], ["Pt", 0.0, 1.973, 26.863], ["Pt", 1.973, 0.0, 26.863], ["Si", 1.973, 1.973, 28.354], ["Pt", 1.973, 0.0, 29.839], ["Pt", 0.0, 1.973, 29.839], ["Si", 0.0, 0.0, 31.338], ["Pt", 0.0, 1.973, 32.827], ["Pt", 1.973, 0.0, 32.827], ["Si", 1.973, 1.973, 34.337], ["Pt", 1.973, 0.0, 35.852], ["Pt", 0.0, 1.973, 35.852], ["Si", 0.0, 0.0, 37.251]]}, "run_times": ["r²SCAN relaxation of a bulk crystal, in VASP, 4 runs (2 to 3 atoms): 14 to 104 s each on 16 vCPUs (AMD EPYC, Intel Xeon).", "r²SCAN bands of a bulk crystal, in VASP (3 atoms): 668 s on 32 vCPUs (AMD EPYC).", "PBEsol relaxation of a bulk crystal, in VASP, 4 runs (2 to 3 atoms): 5 to 35 s each on 16 vCPUs (AMD EPYC, Intel Xeon).", "PBEsol bands of a bulk crystal, in VASP (3 atoms): 210 s on 32 vCPUs (AMD EPYC).", "RPBE relaxation of a bulk crystal, in VASP, 4 runs (2 to 3 atoms): 10 to 112 s each on 16 vCPUs (AMD EPYC, Intel Xeon).", "RPBE bands of a bulk crystal, in VASP (3 atoms): 232 s on 32 vCPUs (Intel Xeon).", "PBEsol bands with spin–orbit coupling of a bulk crystal, in VASP (3 atoms): 2,504 s on 32 vCPUs (AMD EPYC).", "PBEsol relaxation of a film, in VASP, 2 runs (31 atoms): 375 to 1,629 s each on 32 vCPUs (AMD EPYC, Intel Xeon).", "r²SCAN relaxation of a film, in VASP (31 atoms): 1,952 s on 32 vCPUs (AMD EPYC).", "r²SCAN single point of a film, in VASP, 4 runs (31 atoms): 3,791 to 12,504 s each on 32 vCPUs (AMD EPYC, Intel Xeon).", "r²SCAN bands of a film, in VASP (31 atoms): 2,262 s on 32 vCPUs (AMD EPYC).", "r²SCAN single point of a bulk crystal, in VASP, 2 runs (2 to 3 atoms): 27 to 97 s each on 16 vCPUs (AMD EPYC).", "PBEsol bands of a film, in VASP (31 atoms): 1,596 s on 32 vCPUs (AMD EPYC).", "PBEsol single point of a bulk crystal, in VASP, 2 runs (2 to 3 atoms): 9 to 21 s each on 16 vCPUs (AMD EPYC, Intel Xeon).", "RPBE bands of a film, in VASP (31 atoms): 888 s on 32 vCPUs (AMD EPYC).", "RPBE single point of a bulk crystal, in VASP, 2 runs (2 to 3 atoms): 9 to 47 s each on 16 vCPUs (AMD EPYC, Intel Xeon).", "PBEsol bands with spin–orbit coupling of a film, in VASP (31 atoms): 4,218 s on 32 vCPUs (AMD EPYC)."]}